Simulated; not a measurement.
{"formula": "GaAlN2", "space_group": "P3m1", "property": "point defect", "of": {"defect": "O on N's site", "site": ["N", "1b", "1/3", "2/3", 0.8698]}, "method": {"name": "HSE06 supercell at one k-point, with the atoms held where r²SCAN left them after a search in PBEsol, and corrected for its size", "program": "VASP 6.6.1, with our DFT code for the band gap and the permittivities, and pydefect 0.10.1 for the correction", "known_error": "Twenty donors' levels were 0.13 eV from measured ones on average, but the eight deeper than 0.1 eV were 0.3 off and the worst 1.2."}, "notes": ["Charges from +1 to −1 were calculated, in a supercell of 64 atoms whose images lie 9.8 Å apart. There, at one mean-value k-point, away from Γ, VASP relaxed eleven defect structures with PBEsol, and then, with r²SCAN, the best at each charge that the defect held. A relaxation stops, often at its first step in the second functional, once it is predicted to gain under 4 meV more in the first or 8 meV in the second, and that gain is counted. One that runs out of steps may have up to 50 meV left. The size correction (after Kumagai and Oba) uses a static permittivity of 8.6 to 9.7 by axis. Of two sites it is on the one that is lowest at a charge of +1, by 0.08 eV in PBEsol. Its other charges were started only there, and on another site its levels may differ.", "Only the nearest neighbours are listed, so longer bonds may be left out.", "The remaining notes are on the crystal's structure and ground state.", "The gap in r²SCAN is typically 20 to 30% too narrow, by our tests."], "caution": "Some of these results are doubtful; see the notes after them.", "values": {"host_band_gap_eV": 4.21, "stable_charges": [1, -1], "further_charges_may_be_stable": true, "transition_levels": [{"charges": "+1/-1", "above_valence_band_eV": 4.15, "below_conduction_band_eV": 0.06}]}, "structure": {"cell": {"a": 3.143, "c": 5.093}, "sites": [["Ga", "1a", 0, 0, 0], ["Al", "1b", "1/3", "2/3", 0.498], ["N", "1a", 0, 0, 0.3851], ["N", "1b", "1/3", "2/3", 0.8698]], "relaxed_in": "r²SCAN", "starting_structure": "a calculated one from the Materials Project"}, "ground_state": {"method": "r²SCAN", "program": "our DFT code", "energy_above_hull_meV_per_atom": 8, "magnetic_order": "none"}, "notes_on_the_results": {"notes": ["VASP then ran HSE06 on four of the defect's structures and on the perfect cell, with the atoms held. Those are the states that were stable in r²SCAN or might become so, and the hybrid hasn't tested any other charge. The valence-band top is the perfect cell's highest level, moved by r²SCAN's step from its k-point to the true top, and the gap of 4.2 eV is HSE06's by our DFT code.", "As the Fermi level rises through the gap, the defect's charge goes from +1 to −1. (+1/−1) lies 4.15 eV above the valence-band top and 0.06 eV below the conduction-band bottom. It takes more than one electron at once, but there the charge 0 lies 0.02 eV higher by a hydrogen-like estimate, so near that a negative U isn't shown.", "Counting from the valence-band top, the study from r²SCAN's energies, in the same gap, has (+1/0) at 4.05 eV. That study's energy at a charge of 0 isn't plain r²SCAN's, whose self-interaction tends to spread a carrier. The trapped electron's energy is taken from its orbital, as calculated in the same structure without that carrier. Not all of that study's levels are settled.", "At a charge of +1, it has 1 Al at 1.91 Å and 3 Ga at 2.01 Å, where N had 1 Al at 1.89 Å and 3 Ga at 1.93 Å. At a charge of −1, it has 1 Al at 1.74 Å and 2 Ga at 1.92 Å, where N had 1 Al at 1.89 Å and 3 Ga at 1.93 Å (of which 1 Ga is now 2.75 Å away), and lies 0.9 Å off the site.", "No starting structure put a second electron into the first one's distortion, so a state with two may lie lower than any here, which would deepen its level or add one.", "A charge of 0 came out stable in r²SCAN, and here its energy is only an estimate, so the level that skips it may be false.", "The level (+1/−1) lies so near the conduction-band bottom that the charge −1 may not be stable. HSE06 often makes so wide a gap too narrow, by a few tenths of an eV or, in the widest, by over 2 eV, so levels may lie further from one edge or both than is given, and one just inside the true gap may be missed."]}, "run_times": {"this_property": ["Our DFT code, r²SCAN single point (4 atoms, 243 k-points): 3 s on 4 vCPUs (AMD EPYC 9R45).", "Our DFT code, HSE06 single point (4 atoms, 144 k-points): 5 s on 16 vCPUs (AMD EPYC).", "Our DFT code, r²SCAN single point with band energies (4 atoms, 450 k-points, bands at 4 k-points): 4 s on 4 vCPUs (AMD EPYC).", "Our DFT code, r²SCAN DFPT Γ-point phonons, permittivity and Born charges with their ground state (4 atoms, 243 k-points, further k-points of its own for the field's response): 25 s on 4 vCPUs (Intel Xeon Platinum 8259CL).", "pydefect, finite-size charge corrections, 18 runs: 2 to 3 s each on 4 vCPUs, summing to 41 s.", "Its runs, timed or not, include those on the perfect crystal, and the semilocal search for the defect's structures."]}}